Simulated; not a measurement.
{"formula": "HgSnS", "space_group": "P3m1", "property": "effective masses", "method": {"name": "r²SCAN+rVV10 without spin–orbit coupling or phonons, as the bare bands' conductivity masses, averaged over each edge's carriers at 300 K", "program": "The DFT code and BoltzTraP2 26.3.1", "known_error": "In our tests against HSE06 with spin–orbit coupling, r²SCAN's mean masses were 8% off for the electrons of 12 semiconductors and 13% off for the holes of nine, which were mostly too light."}, "notes": ["A carrier's mass is the harmonic mean over directions.", "The distance to the next band is the least at one k-point, among the states within 0.1 eV of the edge.", "Spin–orbit coupling on its heavy atoms can change the masses markedly."], "caution": "The crystal's structure or ground state is in some doubt; see the notes after the results.", "values": {"electron_mass_mₑ": 0.27, "electron_masses_by_direction_mₑ": {"in the ab plane": 0.26, "along c": 0.28}, "electron_density_of_states_mass_mₑ": 0.81, "effective_density_of_conduction_states_at_300_K_per_cm3": 1.8e+19, "conduction_bottom_at": "M", "distance_to_the_next_conduction_band_eV": 1.67, "hole_mass_mₑ": 0.38, "hole_masses_by_direction_mₑ": {"in the ab plane": 3.5, "along c": 0.13}, "hole_density_of_states_mass_mₑ": 1.9, "effective_density_of_valence_states_at_300_K_per_cm3": 6.3e+19, "valence_top_at": "Γ", "distance_to_the_next_valence_band_eV": 1.76}, "structure": {"cell": {"a": 3.705, "c": 7.263}, "sites": [["Hg", "1a", 0, 0, 0], ["Sn", "1b", "1/3", "2/3", 0.4065], ["S", "1c", "2/3", "1/3", 0.6091]], "relaxed_in": "r²SCAN+rVV10", "starting_structure": "a calculated one from the Alexandria database"}, "ground_state": {"method": "r²SCAN+rVV10", "program": "dft", "energy_above_hull_meV_per_atom": 133, "magnetic_order": "none"}, "notes_on_the_results": {"notes": ["The remaining notes are on the crystal's structure and ground state.", "Another structure of this formula, one from Alexandria in space group P2_1/m, lies 41 meV per atom below the crystal.", "In r²SCAN+rVV10, a gap as narrow as this crystal's is often half the real one, or less."]}, "run_times": {"this_property": ["r²SCAN+rVV10 single point with band energies, 6 runs (3 atoms, 375 k-points): from 7 s (bands at 1 k-point) to 19 s (bands at 320 k-points) on 4 vCPUs (AMD EPYC), summing to 82 s.", "BoltzTraP2, band interpolation and Boltzmann transport (3 atoms, 2 bands, 577 irreducible k-points): 12 s on 4 vCPUs (AMD EPYC).", "Together these used 6.3 vCPU-minutes."]}}